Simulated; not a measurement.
{"formula": "Sc2TeS", "space_group": "P6_3/mmc", "property": "optical response and colour of a metal", "method": {"name": "r²SCAN", "program": "dft", "known_error": "In our tests on 21 metals, its reflectance near 633 nm missed the measured one by 4 percentage points in the median, but by 19 to 28 in copper, TiN and AuAl₂, and in an earlier test by 38 in VN."}, "notes": ["The spectrum is that of independent particles, without local fields or spin–orbit coupling. The free electrons' damping isn't calculated, but taken as 0.1 eV. The transitions between bands are smeared by 0.1 eV, and their lifetimes, which would smooth peaks and dips, are left out.", "A reflectance is a flat surface's at normal incidence, and the colour is that of its mirror reflection in daylight. They and ε are means over polarisations. The film is free-standing and has that mean ε, and the sunlight is AM1.5G. The sphere is far smaller than the wavelength, and a value for a range is a mean over photon energy.", "The lowest plasmon is taken as the first energy at which ε₁ rises through zero with an ε₂ under 2, or under 5 if that zero is sharp. The strongest peak of energy loss can lie far higher. Over 8 eV ε₁ often grazes zero, so the plasmon can be many eV wide, and another zero could have counted. Its energy hasn't been tested against measurement."], "caution": "The crystal's structure or ground state is in some doubt; see the notes after the results.", "structure": {"cell": {"a": 3.851, "c": 13.104}, "sites": [["Sc", "4f", "1/3", "2/3", 0.6012], ["Te", "2c", "1/3", "2/3", 0.25], ["S", "2a", 0, 0, 0]], "relaxed_in": "r²SCAN", "starting_structure": "a guess, made by putting other elements into another crystal's structure, and relaxing or resizing it with learned potentials"}, "values": {"unscreened_plasma_energy_of_free_electrons_eV": 2.16, "least_unscreened_plasma_energy_over_polarisations_eV": 1.5, "polarisation_of_plasmon_and_onset": "across c", "lowest_plasmon_eV": 18.51, "interband_onset_eV": null, "reflectance_percent": {"450 nm": 30, "550 nm": 45, "633 nm": 48, "650 nm": 48}, "permittivity_at_633_nm": {"ε1": 2.0, "ε2": 13}, "interband_ε2": {"0.5 eV": 60, "0.75 eV": 41, "1 eV": 28, "1.25 eV": 15, "1.5 eV": 13, "2 eV": 13, "3 eV": 5.2, "5 eV": 5.9}, "colour_CIELAB": {"L*": 72, "a*": -1, "b*": 17, "C*": 17}, "sunlight_absorbed_by_an_opaque_piece_percent": 49, "daylight_through_a_10_nm_film_percent": 39, "width_of_hyperbolic_range_eV": 0.0, "absorption_of_a_small_sphere_in_water_um2_per_um3": {"400 to 700 nm": 26, "700 to 1350 nm": 8.1}, "mean_interband_ε2_from_800_to_2500_nm": 29}, "ground_state": {"method": "r²SCAN", "program": "dft", "energy_above_hull_meV_per_atom": 0, "magnetic_order": "none"}, "notes_on_the_results": {"notes": ["The free electrons' plasma energy is 2.16 eV (2.4 across c and 1.5 along c). The plasmon is given for light polarised across c, where the crystal conducts best. That polarisation's ε₁ first rises through zero at 2.38 eV, but with an ε₂ of 5.5 that is too damped to count as a plasmon. The lowest zero that is sharp, or has little loss, is the plasmon at 18.51 eV.", "Up to 8 eV, the mean ε₂ of the transitions between bands has a local peak of 7.8 at 3.9 eV. For light polarised across c, the ε₂ of the transitions between bands is already over 1 at 0.3 eV, the lowest energy that is looked at, so no onset is given. A clear window, in which it stays under 1 just above the plasmon, is looked for only where the plasmon lies under 5 eV.", "At 633 nm, by axis, ε is −2.4 + 7.4i across c and 11 + 23i along c. Depending on the polarisation, it reflects 46% across c and 51% along c, a contrast of 5 points.", "Between 0.5 and 5 eV, a small sphere of it in water absorbs with its most prominent peak at 2.72 eV, where its cross-section for each volume is 31 μm² per μm³ and ε is −1.9 + 9.0i for the polarisation that absorbs most. By 5 eV that cross-section has risen further, to 41. The sphere's plasmon needs ε₁ near −3.5 and a small ε₂.", "From 0.3 eV, the lowest energy that is looked at, to 2.11 eV, ε₁ is negative for one polarisation and positive for another, and that is the widest of several such stretches. But to count as hyperbolic it has to be larger in size than ε₂ in both, and no such range is 0.05 eV wide. Within that stretch it comes nearest at 1.32 eV, where ε is −11 + 14i across c and 12 + 15i along c.", "The remaining notes are on the crystal's structure and ground state.", "Learned potentials relaxed some other structures of this formula and put them higher, and DFT didn't calculate them, so one may still be lower."]}, "run_times": {"this_property": ["r²SCAN single point with independent-particle optics (8 atoms, 484 k-points, 69 empty bands): 16 min on 4 vCPUs (AMD EPYC)."]}}